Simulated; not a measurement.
{"formula": "Ca3CrN4", "space_group": "Pnma", "property": "spin–orbit splittings at the band edges", "method": {"name": "r²SCAN with spin–orbit coupling", "program": "dft", "known_error": "In our tests on 11 semiconductors with no atom heavier than tellurium, r²SCAN's split-off energies were typically 5% under the measured ones (in Carrier and Wei, arXiv:cond-mat/0403409), while its gaps are usually too narrow, and its spin splittings have had only one test against measurement (Sakano et al., arXiv:1205.3005)."}, "notes": ["The bands, and so the gap, were made self-consistent with spin–orbit coupling, with no atom moved.", "The crystal has an inversion, which with time reversal keeps every level twofold, so no band's spins are split.", "The remaining notes are on the crystal's structure and ground state.", "The gap in r²SCAN is typically 20 to 30% too narrow, by our tests."], "structure": {"cell": {"a": 7.024, "b": 8.342, "c": 7.388}, "sites": [["Ca", "4c", 0.1451, 0.25, 0.0559], ["Ca", "8d", 0.0583, 0.5442, 0.28], ["Cr", "4c", 0.2127, 0.25, 0.5089], ["N", "4c", 0.1925, 0.25, 0.7454], ["N", "4c", 0.4879, 0.25, 0.0826], ["N", "8d", 0.1686, 0.5773, 0.9488]], "relaxed_in": "r²SCAN", "starting_structure": "a calculated one from the Alexandria database"}, "values": {"r²SCAN_gap_without_the_coupling_eV": 1.76, "r²SCAN_gap_with_the_coupling_eV": 1.76, "valence_top_at": "Γ", "conduction_bottom_at": "Γ", "valence_spin_splitting_meV": 0, "valence_spin_splitting_coefficient_α_eV_Å": 0, "conduction_spin_splitting_meV": 0, "conduction_spin_splitting_coefficient_α_eV_Å": 0}, "ground_state": {"method": "r²SCAN", "program": "dft", "energy_above_hull_meV_per_atom": 61, "magnetic_order": "none"}, "notes_on_the_results": {"notes": ["Without the coupling, neither edge is a threefold level that lies clear of the other bands, so no split-off energy is given.", "The remaining notes are on the crystal's structure and ground state.", "The crystal lies 61 meV per atom above another structure of this formula, one built by analogy with a form of Sr₃CrN₄, in space group Pbca."]}, "run_times": {"this_property": ["r²SCAN+SOC single point with band energies (32 atoms, 24 k-points, with a search for the band edges over many further k-points): 41 s on 16 vCPUs (AMD EPYC)."]}}